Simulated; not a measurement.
{"material": "amorphous Tm₀.₉Hf₀.₁O₁.₅₅ on 4H-SiC", "family": "amorphous insulators on GaN and silicon carbide", "design": {"channel": "4H-SiC", "host": "Tm", "guest": "Hf", "share": 0.1, "nitrogen": 0}, "what": "one periodic stack of amorphous Tm₀.₉Hf₀.₁O₁.₅₅ and 4H-SiC(0001), with two interfaces", "formula": "Hf4Tm32C120H24O68Si120", "method": "Quenched from the melt with the learned potential PET-MAD, and partly relaxed in r²SCAN (our DFT code) with the channel's inner planes held. The barriers use this stack's line-up, HSE06 edges for the channel, and dielectric-dependent PBE0 edges for the vibrating glass. The channel is two mirrored halves, whose backs are capped with hydrogen and face each other across a gap.", "check_against_measurements": {"summary": "Barriers for holes were compared with 18 photoemission values from three groups, mostly of simple oxides on GaN. A change of insulator within one group's values was 0.63 eV off, against 1.03 eV for predicting no change, but among the metal oxides alone it was hardly better than predicting no change. Barriers for electrons failed the same check (1.6 eV off, no better than no change), and oxynitrides, the interface's own dipole and the other properties are unchecked.", "properties": {"barrier for holes": {"bar": "missed, with an error in a change of 0.63 eV, where 0.5 was allowed and predicting no change gives 1.03", "least_change_taken_as_resolved": "0.65 eV"}}, "failed": {"barrier for electrons": "an error in a change of 1.63 eV, against a bar of 0.50 and 1.60 for predicting no change"}}, "known_limit": "Against 12 measured cases on GaN and SiC, ten of this method's conduction edges were within about 0.8 eV, as often high as low. MgO's was about 3 eV too low, and that of an oxide of Al and Ti 1.5 eV too high. So a change in the barrier for electrons between insulators was no better than predicting none. Where our DFT code holds a lanthanide's 4f shell in the core, it uses pslibrary's PAW files with an added f projector. That projector was set by agreement with VASP, so a repeat in VASP isn't wholly independent.", "caveats": ["The learned potential treated Tm as Lu. DFT has Tm with its 4f shell in the core, so the edges leave out any 4f levels.", "By our own rule, a cell is partly crystallised if its cations' strongest Bragg peak is over half a perfect crystal's. Glassy ones have 0.15 to 0.4 of it, and some lie between.", "The hybrid's gaps of these glasses can miss those of real films by about 2 eV either way. Silica's is 9.9 eV against a measured 8.9 (Afanas'ev and Stesmans, 2000), and MgO's barriers on GaN are 2.3 eV for holes and 0.1 for electrons, against a measured 1.2 and 2.8 (Supardan and colleagues, 2019)."], "quench_ps": 13.8, "partly_crystallised": false, "strongest_bragg_peak_of_the_cations": 0.299, "barriers_ev": {"electrons": 0.17, "holes": 2.561}, "r2scan_gap_at_one_k_point_ev": 2.445, "largest_force_left_ev_angstrom": 0.084, "structure_from_learned_potential": {"lattice_angstrom": [[9.228, 5.328, 0.0], [-9.228, 5.328, 0.0], [0.0, 0.0, 44.648]], "sites_fractional": [["Si", 0.0001, 0.5024, 0.6121], ["Si", 0.1635, 0.8331, 0.6134], ["Si", 0.9946, 0.003, 0.6133], ["Si", 0.1638, 0.3326, 0.6141], ["Si", 0.3329, 0.6691, 0.6138], ["Si", 0.3271, 0.1652, 0.6143], ["Si", 0.496, 0.4991, 0.6136], ["Si", 0.6655, 0.837, 0.6161], ["Si", 0.4977, 0.0049, 0.6131], ["Si", 0.6612, 0.3363, 0.6133], ["Si", 0.83, 0.668, 0.6146], ["Si", 0.8252, 0.1694, 0.6151], ["C", 0.1669, 0.6688, 0.599], ["C", 0.3291, 0.0005, 0.5997], ["C", 0.1634, 0.1677, 0.5995], ["C", 0.3297, 0.5004, 0.6002], ["C", 0.4992, 0.8363, 0.6005], ["C", 0.4941, 0.3323, 0.5995], ["C", 0.6641, 0.6683, 0.6008], ["C", 0.8285, 0.0035, 0.6003], ["C", 0.6631, 0.1704, 0.5994], ["C", 0.8311, 0.5022, 0.5999], ["C", 0.9964, 0.8346, 0.6004], ["C", 0.9969, 0.3324, 0.6003], ["Si", 0.1672, 0.6673, 0.5571], ["Si", 0.3325, 0.0001, 0.5574], ["Si", 0.1662, 0.167, 0.5573], ["Si", 0.3325, 0.4999, 0.5575], ["Si", 0.5002, 0.8338, 0.5578], ["Si", 0.4987, 0.3328, 0.5574], ["Si", 0.6664, 0.6673, 0.558], ["Si", 0.8321, 0.0007, 0.5578], ["Si", 0.6663, 0.1673, 0.5573], ["Si", 0.8327, 0.5005, 0.5574], ["Si", 0.9991, 0.8333, 0.5576], ["Si", 0.9993, 0.3325, 0.5576], ["C", 0.1667, 0.5, 0.5434], ["C", 0.3333, 0.8333, 0.5434], ["C", 0.1667, 1.0, 0.5434], ["C", 0.3333, 0.3333, 0.5434], ["C", 0.5, 0.6667, 0.5434], ["C", 0.5, 0.1667, 0.5434], ["C", 0.6667, 0.5, 0.5434], ["C", 0.8333, 0.8333, 0.5434], ["C", 0.6667, 1.0, 0.5434], ["C", 0.8333, 0.3333, 0.5434], ["C", 0.0, 0.6667, 0.5434], ["C", 0.0, 0.1667, 0.5434], ["Si", 0.1667, 0.5, 0.501], ["Si", 0.3333, 0.8333, 0.501], ["Si", 0.1667, 1.0, 0.501], ["Si", 0.3333, 0.3333, 0.501], ["Si", 0.5, 0.6667, 0.501], ["Si", 0.5, 0.1667, 0.501], ["Si", 0.6667, 0.5, 0.501], ["Si", 0.8333, 0.8333, 0.501], ["Si", 0.6667, 1.0, 0.501], ["Si", 0.8333, 0.3333, 0.501], ["Si", 0.0, 0.6667, 0.501], ["Si", 0.0, 0.1667, 0.501], ["C", 0.1667, 0.6667, 0.4869], ["C", 0.3333, 0.0, 0.4869], ["C", 0.1667, 0.1667, 0.4869], ["C", 0.3333, 0.5, 0.4869], ["C", 0.5, 0.8333, 0.4869], ["C", 0.5, 0.3333, 0.4869], ["C", 0.6667, 0.6667, 0.4869], ["C", 0.8333, 0.0, 0.4869], ["C", 0.6667, 0.1667, 0.4869], ["C", 0.8333, 0.5, 0.4869], ["C", 0.0, 0.8333, 0.4869], ["C", 0.0, 0.3333, 0.4869], ["Si", 0.1667, 0.6667, 0.4446], ["Si", 0.3333, 0.0, 0.4446], ["Si", 0.1667, 0.1667, 0.4446], ["Si", 0.3333, 0.5, 0.4446], ["Si", 0.5, 0.8333, 0.4446], ["Si", 0.5, 0.3333, 0.4446], ["Si", 0.6667, 0.6667, 0.4446], ["Si", 0.8333, 0.0, 0.4446], ["Si", 0.6667, 0.1667, 0.4446], ["Si", 0.8333, 0.5, 0.4446], ["Si", 0.0, 0.8333, 0.4446], ["Si", 0.0, 0.3333, 0.4446], ["C", 1.0, 0.5, 0.4306], ["C", 0.1667, 0.8333, 0.4306], ["C", 0.0, 0.0, 0.4306], ["C", 0.1667, 0.3333, 0.4306], ["C", 0.3333, 0.6667, 0.4306], ["C", 0.3333, 0.1667, 0.4306], ["C", 0.5, 0.5, 0.4306], ["C", 0.6667, 0.8333, 0.4306], ["C", 0.5, 1.0, 0.4306], ["C", 0.6667, 0.3333, 0.4306], ["C", 0.8333, 0.6667, 0.4306], ["C", 0.8333, 0.1667, 0.4306], ["Si", 1.0, 0.5, 0.3882], ["Si", 0.1667, 0.8333, 0.3882], ["Si", 0.0, 0.0, 0.3882], ["Si", 0.1667, 0.3333, 0.3882], ["Si", 0.3333, 0.6667, 0.3882], ["Si", 0.3333, 0.1667, 0.3882], ["Si", 0.5, 0.5, 0.3882], ["Si", 0.6667, 0.8333, 0.3882], ["Si", 0.5, 1.0, 0.3882], ["Si", 0.6667, 0.3333, 0.3882], ["Si", 0.8333, 0.6667, 0.3882], ["Si", 0.8333, 0.1667, 0.3882], ["C", 0.1667, 0.6667, 0.3741], ["C", 0.3333, 0.0, 0.3741], ["C", 0.1667, 0.1667, 0.3741], ["C", 0.3333, 0.5, 0.3741], ["C", 0.5, 0.8333, 0.3741], ["C", 0.5, 0.3333, 0.3741], ["C", 0.6667, 0.6667, 0.3741], ["C", 0.8333, 0.0, 0.3741], ["C", 0.6667, 0.1667, 0.3741], ["C", 0.8333, 0.5, 0.3741], ["C", 0.0, 0.8333, 0.3741], ["C", 0.0, 0.3333, 0.3741], ["H", 0.1667, 0.6667, 0.3501], ["H", 0.3333, 0.0, 0.3501], ["H", 0.1667, 0.1667, 0.3501], ["H", 0.3333, 0.5, 0.3501], ["H", 0.5, 0.8333, 0.3501], ["H", 0.5, 0.3333, 0.3501], ["H", 0.6667, 0.6667, 0.3501], ["H", 0.8333, 0.0, 0.3501], ["H", 0.6667, 0.1667, 0.3501], ["H", 0.8333, 0.5, 0.3501], ["H", 0.0, 0.8333, 0.3501], ["H", 0.0, 0.3333, 0.3501], ["Si", 0.004, 0.5085, 0.9999], ["Si", 0.1712, 0.84, 0.0003], ["Si", 0.0001, 0.0041, 0.9987], ["Si", 0.1681, 0.3402, 0.0003], ["Si", 0.3358, 0.6774, 0.0013], ["Si", 0.3303, 0.1701, 0.9965], ["Si", 0.498, 0.5026, 0.9997], ["Si", 0.6633, 0.8299, 0.9999], ["Si", 0.5078, 0.0092, 0.0001], ["Si", 0.6663, 0.3421, 0.9988], ["Si", 0.8337, 0.6703, 0.002], ["Si", 0.8356, 0.1759, 0.9986], ["C", 0.1683, 0.6732, 0.0146], ["C", 0.3369, 0.007, 0.013], ["C", 0.1657, 0.1702, 0.0132], ["C", 0.3342, 0.5071, 0.014], ["C", 0.5032, 0.8396, 0.0147], ["C", 0.4969, 0.3351, 0.0128], ["C", 0.6651, 0.6667, 0.0149], ["C", 0.8323, 0.0036, 0.0121], ["C", 0.671, 0.1765, 0.0136], ["C", 0.8349, 0.504, 0.0144], ["C", 0.003, 0.8396, 0.0137], ["C", 0.0013, 0.3391, 0.0137], ["Si", 0.1668, 0.6678, 0.0567], ["Si", 0.3341, 0.0018, 0.0558], ["Si", 0.1666, 0.1669, 0.0558], ["Si", 0.3336, 0.5012, 0.0564], ["Si", 0.5007, 0.8344, 0.0566], ["Si", 0.4991, 0.333, 0.0556], ["Si", 0.6659, 0.6662, 0.0567], ["Si", 0.8333, 0.0009, 0.0556], ["Si", 0.6677, 0.1687, 0.056], ["Si", 0.8333, 0.5, 0.0564], ["Si", 0.0009, 0.8349, 0.0563], ["Si", 0.9998, 0.334, 0.0562], ["C", 0.1667, 0.5, 0.0704], ["C", 0.3333, 0.8333, 0.0704], ["C", 0.1667, 1.0, 0.0704], ["C", 0.3333, 0.3333, 0.0704], ["C", 0.5, 0.6667, 0.0704], ["C", 0.5, 0.1667, 0.0704], ["C", 0.6667, 0.5, 0.0704], ["C", 0.8333, 0.8333, 0.0704], ["C", 0.6667, 1.0, 0.0704], ["C", 0.8333, 0.3333, 0.0704], ["C", 0.0, 0.6667, 0.0704], ["C", 0.0, 0.1667, 0.0704], ["Si", 0.1667, 0.5, 0.1128], ["Si", 0.3333, 0.8333, 0.1128], ["Si", 0.1667, 1.0, 0.1128], ["Si", 0.3333, 0.3333, 0.1128], ["Si", 0.5, 0.6667, 0.1128], ["Si", 0.5, 0.1667, 0.1128], ["Si", 0.6667, 0.5, 0.1128], ["Si", 0.8333, 0.8333, 0.1128], ["Si", 0.6667, 1.0, 0.1128], ["Si", 0.8333, 0.3333, 0.1128], ["Si", 0.0, 0.6667, 0.1128], ["Si", 0.0, 0.1667, 0.1128], ["C", 0.1667, 0.6667, 0.1269], ["C", 0.3333, 0.0, 0.1269], ["C", 0.1667, 0.1667, 0.1269], ["C", 0.3333, 0.5, 0.1269], ["C", 0.5, 0.8333, 0.1269], ["C", 0.5, 0.3333, 0.1269], ["C", 0.6667, 0.6667, 0.1269], ["C", 0.8333, 0.0, 0.1269], ["C", 0.6667, 0.1667, 0.1269], ["C", 0.8333, 0.5, 0.1269], ["C", 0.0, 0.8333, 0.1269], ["C", 0.0, 0.3333, 0.1269], ["Si", 0.1667, 0.6667, 0.1692], ["Si", 0.3333, 0.0, 0.1692], ["Si", 0.1667, 0.1667, 0.1692], ["Si", 0.3333, 0.5, 0.1692], ["Si", 0.5, 0.8333, 0.1692], ["Si", 0.5, 0.3333, 0.1692], ["Si", 0.6667, 0.6667, 0.1692], ["Si", 0.8333, 0.0, 0.1692], ["Si", 0.6667, 0.1667, 0.1692], ["Si", 0.8333, 0.5, 0.1692], ["Si", 0.0, 0.8333, 0.1692], ["Si", 0.0, 0.3333, 0.1692], ["C", 1.0, 0.5, 0.1832], ["C", 0.1667, 0.8333, 0.1832], ["C", 0.0, 0.0, 0.1832], ["C", 0.1667, 0.3333, 0.1832], ["C", 0.3333, 0.6667, 0.1832], ["C", 0.3333, 0.1667, 0.1832], ["C", 0.5, 0.5, 0.1832], ["C", 0.6667, 0.8333, 0.1832], ["C", 0.5, 1.0, 0.1832], ["C", 0.6667, 0.3333, 0.1832], ["C", 0.8333, 0.6667, 0.1832], ["C", 0.8333, 0.1667, 0.1832], ["Si", 1.0, 0.5, 0.2256], ["Si", 0.1667, 0.8333, 0.2256], ["Si", 0.0, 0.0, 0.2256], ["Si", 0.1667, 0.3333, 0.2256], ["Si", 0.3333, 0.6667, 0.2256], ["Si", 0.3333, 0.1667, 0.2256], ["Si", 0.5, 0.5, 0.2256], ["Si", 0.6667, 0.8333, 0.2256], ["Si", 0.5, 1.0, 0.2256], ["Si", 0.6667, 0.3333, 0.2256], ["Si", 0.8333, 0.6667, 0.2256], ["Si", 0.8333, 0.1667, 0.2256], ["C", 0.1667, 0.6667, 0.2397], ["C", 0.3333, 0.0, 0.2397], ["C", 0.1667, 0.1667, 0.2397], ["C", 0.3333, 0.5, 0.2397], ["C", 0.5, 0.8333, 0.2397], ["C", 0.5, 0.3333, 0.2397], ["C", 0.6667, 0.6667, 0.2397], ["C", 0.8333, 0.0, 0.2397], ["C", 0.6667, 0.1667, 0.2397], ["C", 0.8333, 0.5, 0.2397], ["C", 0.0, 0.8333, 0.2397], ["C", 0.0, 0.3333, 0.2397], ["H", 0.1667, 0.6667, 0.2637], ["H", 0.3333, 0.0, 0.2637], ["H", 0.1667, 0.1667, 0.2637], ["H", 0.3333, 0.5, 0.2637], ["H", 0.5, 0.8333, 0.2637], ["H", 0.5, 0.3333, 0.2637], ["H", 0.6667, 0.6667, 0.2637], ["H", 0.8333, 0.0, 0.2637], ["H", 0.6667, 0.1667, 0.2637], ["H", 0.8333, 0.5, 0.2637], ["H", 0.0, 0.8333, 0.2637], ["H", 0.0, 0.3333, 0.2637], ["O", 0.7574, 0.9309, 0.8524], ["Tm", 0.634, 0.194, 0.6828], ["O", 0.0689, 0.6249, 0.8539], ["O", 0.855, 0.5818, 0.9114], ["Tm", 0.3514, 0.5163, 0.6832], ["O", 0.5215, 0.6279, 0.9055], ["O", 0.9062, 0.3343, 0.7561], ["O", 0.7954, 0.9049, 0.736], ["O", 0.9784, 0.8567, 0.7813], ["O", 0.8824, 0.7368, 0.844], ["O", 0.8294, 0.0886, 0.7932], ["O", 0.1393, 0.2134, 0.769], ["O", 0.5578, 0.6219, 0.7053], ["O", 0.2105, 0.3825, 0.9045], ["Tm", 0.1982, 0.0451, 0.7971], ["O", 0.8878, 0.3721, 0.889], ["O", 0.5352, 0.0771, 0.7754], ["O", 0.011, 0.5178, 0.9634], ["Tm", 0.2463, 0.8289, 0.863], ["O", 0.1643, 0.3274, 0.652], ["O", 0.4316, 0.8211, 0.8391], ["Tm", 0.9297, 0.1376, 0.7491], ["O", 0.49, 0.4921, 0.6502], ["O", 0.9927, 0.012, 0.6497], ["Hf", 0.3908, 0.9496, 0.7476], ["O", 0.0625, 0.0664, 0.8302], ["Tm", 0.7806, 0.4476, 0.743], ["O", 0.8343, 0.6757, 0.9658], ["O", 0.1687, 0.5131, 0.7045], ["O", 0.6721, 0.3603, 0.9622], ["O", 0.8274, 0.8198, 0.9119], ["Tm", 0.8872, 0.3208, 0.8072], ["O", 0.4949, 0.0175, 0.6498], ["Tm", 0.7876, 0.9845, 0.9362], ["Tm", 0.1462, 0.5489, 0.7508], ["O", 0.139, 0.487, 0.7984], ["O", 0.8459, 0.6604, 0.7155], ["Tm", 0.9929, 0.6486, 0.6797], ["O", 0.522, 0.0118, 0.9639], ["Hf", 0.1583, 0.1446, 0.68], ["O", 0.337, 0.6962, 0.9643], ["O", 0.6151, 0.7855, 0.7942], ["O", 0.655, 0.8088, 0.9636], ["Tm", 0.8114, 0.1472, 0.8721], ["Tm", 0.6024, 0.9942, 0.8099], ["O", 0.1725, 0.7793, 0.713], ["Tm", 0.9903, 0.3425, 0.6798], ["Tm", 0.8433, 0.3786, 0.9372], ["O", 0.3816, 0.5329, 0.7606], ["Tm", 0.8415, 0.9063, 0.8101], ["O", 0.0524, 0.9518, 0.7023], ["O", 0.2931, 0.3098, 0.706], ["O", 0.4908, 0.5048, 0.9628], ["O", 0.0116, 0.5089, 0.6484], ["Tm", 0.1846, 0.311, 0.8148], ["O", 0.3281, 0.7597, 0.7656], ["O", 0.6265, 0.501, 0.7691], ["Hf", 0.8339, 0.5361, 0.8663], ["O", 0.9685, 0.1483, 0.7], ["Tm", 0.1129, 0.4664, 0.8762], ["O", 0.3094, 0.1659, 0.9602], ["O", 0.8474, 0.4139, 0.6979], ["Tm", 0.9635, 0.938, 0.8734], ["Tm", 0.3788, 0.6534, 0.8028], ["O", 0.4947, 0.992, 0.7087], ["O", 0.7033, 0.1777, 0.8359], ["O", 0.9989, 0.6325, 0.7609], ["O", 0.2381, 0.0041, 0.7515], ["O", 0.5804, 0.3275, 0.7152], ["Tm", 0.1563, 0.1952, 0.9329], ["O", 0.1757, 0.3509, 0.9637], ["O", 0.8401, 0.187, 0.9612], ["O", 0.6753, 0.8452, 0.6523], ["O", 0.6347, 0.9848, 0.9031], ["O", 0.831, 0.6644, 0.6523], ["Tm", 0.3445, 0.5429, 0.935], ["O", 0.81, 0.1835, 0.6518], ["Tm", 0.9991, 0.7986, 0.9343], ["Tm", 0.0065, 0.6909, 0.8085], ["O", 0.0141, 0.3007, 0.8441], ["O", 0.8216, 0.4765, 0.818], ["O", 0.3395, 0.673, 0.651], ["O", 0.6291, 0.4486, 0.863], ["O", 0.9959, 0.0006, 0.9607], ["Tm", 0.6473, 0.5048, 0.6824], ["O", 0.9626, 0.1069, 0.9018], ["O", 0.3072, 0.1545, 0.6509], ["O", 0.6484, 0.3426, 0.6498], ["O", 0.3876, 0.4958, 0.8301], ["Tm", 0.8289, 0.9077, 0.6877], ["O", 0.2093, 0.8815, 0.82], ["O", 0.1788, 0.8414, 0.9629], ["O", 0.3131, 0.7214, 0.8982], ["Hf", 0.0319, 0.8249, 0.7382], ["Tm", 0.3607, 0.8695, 0.9373], ["Tm", 0.5578, 0.4444, 0.8187], ["O", 0.3731, 0.2648, 0.8], ["Tm", 0.3817, 0.3372, 0.7509], ["O", 0.1378, 0.9078, 0.8947], ["Tm", 0.6709, 0.6029, 0.9312], ["Tm", 0.6205, 0.6883, 0.7504], ["O", 0.1621, 0.8204, 0.6503], ["Tm", 0.5481, 0.7927, 0.877], ["Tm", 0.3404, 0.8437, 0.6767]]}, "structure_after_r2scan": {"lattice_angstrom": [[9.228, 5.328, 0.0], [-9.228, 5.328, 0.0], [0.0, 0.0, 44.648]], "sites_fractional": [["Si", 0.0019, 0.4971, 0.6127], ["Si", 0.1659, 0.8285, 0.6132], ["Si", 0.996, 0.9976, 0.6126], ["Si", 0.1661, 0.3271, 0.614], ["Si", 0.3341, 0.6619, 0.6139], ["Si", 0.3291, 0.1601, 0.6137], ["Si", 0.4988, 0.4944, 0.6136], ["Si", 0.6667, 0.8326, 0.6158], ["Si", 0.4991, 0.0009, 0.6125], ["Si", 0.6624, 0.3308, 0.6131], ["Si", 0.8323, 0.6649, 0.6149], ["Si", 0.8264, 0.1638, 0.6145], ["C", 0.168, 0.6636, 0.5992], ["C", 0.3306, 0.9961, 0.5993], ["C", 0.1646, 0.1629, 0.5993], ["C", 0.332, 0.4954, 0.6002], ["C", 0.4997, 0.8316, 0.6006], ["C", 0.4959, 0.3283, 0.5993], ["C", 0.6659, 0.6646, 0.6008], ["C", 0.83, 0.9989, 0.6], ["C", 0.6647, 0.1663, 0.599], ["C", 0.8329, 0.4986, 0.6005], ["C", 0.9985, 0.8302, 0.6003], ["C", 0.9988, 0.3283, 0.6004], ["Si", 0.1674, 0.6664, 0.5572], ["Si", 0.3327, 0.9993, 0.5572], ["Si", 0.1664, 0.1663, 0.5573], ["Si", 0.3328, 0.499, 0.5576], ["Si", 0.5001, 0.8329, 0.5578], ["Si", 0.4989, 0.3321, 0.5573], ["Si", 0.6669, 0.6666, 0.558], ["Si", 0.8323, 0.9999, 0.5577], ["Si", 0.6664, 0.1666, 0.5571], ["Si", 0.8331, 0.5, 0.5577], ["Si", 0.9994, 0.8324, 0.5576], ["Si", 0.9997, 0.3319, 0.5577], ["C", 0.1667, 0.5, 0.5434], ["C", 0.3333, 0.8333, 0.5434], ["C", 0.1667, 1.0, 0.5434], ["C", 0.3333, 0.3333, 0.5434], ["C", 0.5, 0.6667, 0.5434], ["C", 0.5, 0.1667, 0.5434], ["C", 0.6667, 0.5, 0.5434], ["C", 0.8333, 0.8333, 0.5434], ["C", 0.6667, 1.0, 0.5434], ["C", 0.8333, 0.3333, 0.5434], ["C", 0.0, 0.6667, 0.5434], ["C", 0.0, 0.1667, 0.5434], ["Si", 0.1667, 0.5, 0.501], ["Si", 0.3333, 0.8333, 0.501], ["Si", 0.1667, 1.0, 0.501], ["Si", 0.3333, 0.3333, 0.501], ["Si", 0.5, 0.6667, 0.501], ["Si", 0.5, 0.1667, 0.501], ["Si", 0.6667, 0.5, 0.501], ["Si", 0.8333, 0.8333, 0.501], ["Si", 0.6667, 1.0, 0.501], ["Si", 0.8333, 0.3333, 0.501], ["Si", 0.0, 0.6667, 0.501], ["Si", 0.0, 0.1667, 0.501], ["C", 0.1667, 0.6667, 0.4869], ["C", 0.3333, 0.0, 0.4869], ["C", 0.1667, 0.1667, 0.4869], ["C", 0.3333, 0.5, 0.4869], ["C", 0.5, 0.8333, 0.4869], ["C", 0.5, 0.3333, 0.4869], ["C", 0.6667, 0.6667, 0.4869], ["C", 0.8333, 0.0, 0.4869], ["C", 0.6667, 0.1667, 0.4869], ["C", 0.8333, 0.5, 0.4869], ["C", 0.0, 0.8333, 0.4869], ["C", 0.0, 0.3333, 0.4869], ["Si", 0.1667, 0.6667, 0.4446], ["Si", 0.3333, 0.0, 0.4446], ["Si", 0.1667, 0.1667, 0.4446], ["Si", 0.3333, 0.5, 0.4446], ["Si", 0.5, 0.8333, 0.4446], ["Si", 0.5, 0.3333, 0.4446], ["Si", 0.6667, 0.6667, 0.4446], ["Si", 0.8333, 0.0, 0.4446], ["Si", 0.6667, 0.1667, 0.4446], ["Si", 0.8333, 0.5, 0.4446], ["Si", 0.0, 0.8333, 0.4446], ["Si", 0.0, 0.3333, 0.4446], ["C", 1.0, 0.5, 0.4306], ["C", 0.1667, 0.8333, 0.4306], ["C", 0.0, 0.0, 0.4306], ["C", 0.1667, 0.3333, 0.4306], ["C", 0.3333, 0.6667, 0.4306], ["C", 0.3333, 0.1667, 0.4306], ["C", 0.5, 0.5, 0.4306], ["C", 0.6667, 0.8333, 0.4306], ["C", 0.5, 1.0, 0.4306], ["C", 0.6667, 0.3333, 0.4306], ["C", 0.8333, 0.6667, 0.4306], ["C", 0.8333, 0.1667, 0.4306], ["Si", 1.0, 0.5, 0.3882], ["Si", 0.1667, 0.8333, 0.3882], ["Si", 0.0, 0.0, 0.3882], ["Si", 0.1667, 0.3333, 0.3882], ["Si", 0.3333, 0.6667, 0.3882], ["Si", 0.3333, 0.1667, 0.3882], ["Si", 0.5, 0.5, 0.3882], ["Si", 0.6667, 0.8333, 0.3882], ["Si", 0.5, 1.0, 0.3882], ["Si", 0.6667, 0.3333, 0.3882], ["Si", 0.8333, 0.6667, 0.3882], ["Si", 0.8333, 0.1667, 0.3882], ["C", 0.1667, 0.6667, 0.3741], ["C", 0.3333, 0.0, 0.3741], ["C", 0.1667, 0.1667, 0.3741], ["C", 0.3333, 0.5, 0.3741], ["C", 0.5, 0.8333, 0.3741], ["C", 0.5, 0.3333, 0.3741], ["C", 0.6667, 0.6667, 0.3741], ["C", 0.8333, 0.0, 0.3741], ["C", 0.6667, 0.1667, 0.3741], ["C", 0.8333, 0.5, 0.3741], ["C", 0.0, 0.8333, 0.3741], ["C", 0.0, 0.3333, 0.3741], ["H", 0.1667, 0.6667, 0.3501], ["H", 0.3333, 0.0, 0.3501], ["H", 0.1667, 0.1667, 0.3501], ["H", 0.3333, 0.5, 0.3501], ["H", 0.5, 0.8333, 0.3501], ["H", 0.5, 0.3333, 0.3501], ["H", 0.6667, 0.6667, 0.3501], ["H", 0.8333, 0.0, 0.3501], ["H", 0.6667, 0.1667, 0.3501], ["H", 0.8333, 0.5, 0.3501], ["H", 0.0, 0.8333, 0.3501], ["H", 0.0, 0.3333, 0.3501], ["Si", 0.002, 0.5063, 0.9995], ["Si", 0.1717, 0.8381, 0.001], ["Si", 0.0019, 0.0027, 1.0], ["Si", 0.1693, 0.3385, 0.0], ["Si", 0.3348, 0.6738, 0.0012], ["Si", 0.3334, 0.1681, 0.9978], ["Si", 0.5001, 0.5006, 0.0006], ["Si", 0.6617, 0.8284, 0.0005], ["Si", 0.5053, 0.006, 0.9999], ["Si", 0.6677, 0.3387, 0.9986], ["Si", 0.8331, 0.6689, 0.0021], ["Si", 0.8351, 0.1666, 0.9988], ["C", 0.167, 0.6694, 0.0145], ["C", 0.3368, 0.0046, 0.0138], ["C", 0.1679, 0.1699, 0.0136], ["C", 0.3351, 0.5051, 0.014], ["C", 0.5012, 0.8375, 0.0148], ["C", 0.4998, 0.3335, 0.0132], ["C", 0.6657, 0.6659, 0.0152], ["C", 0.8325, 0.9993, 0.0133], ["C", 0.6713, 0.1727, 0.013], ["C", 0.8344, 0.502, 0.0142], ["C", 0.003, 0.8368, 0.014], ["C", 0.0006, 0.3365, 0.0128], ["Si", 0.1664, 0.6668, 0.0566], ["Si", 0.334, 0.0012, 0.0561], ["Si", 0.167, 0.1671, 0.056], ["Si", 0.3337, 0.5009, 0.0563], ["Si", 0.5002, 0.8341, 0.0566], ["Si", 0.4999, 0.3328, 0.0558], ["Si", 0.6661, 0.6662, 0.0568], ["Si", 0.833, 0.9999, 0.056], ["Si", 0.6676, 0.168, 0.0558], ["Si", 0.8332, 0.4996, 0.0563], ["Si", 0.0008, 0.8342, 0.0565], ["Si", 0.9997, 0.3337, 0.0558], ["C", 0.1667, 0.5, 0.0704], ["C", 0.3333, 0.8333, 0.0704], ["C", 0.1667, 1.0, 0.0704], ["C", 0.3333, 0.3333, 0.0704], ["C", 0.5, 0.6667, 0.0704], ["C", 0.5, 0.1667, 0.0704], ["C", 0.6667, 0.5, 0.0704], ["C", 0.8333, 0.8333, 0.0704], ["C", 0.6667, 1.0, 0.0704], ["C", 0.8333, 0.3333, 0.0704], ["C", 0.0, 0.6667, 0.0704], ["C", 0.0, 0.1667, 0.0704], ["Si", 0.1667, 0.5, 0.1128], ["Si", 0.3333, 0.8333, 0.1128], ["Si", 0.1667, 1.0, 0.1128], ["Si", 0.3333, 0.3333, 0.1128], ["Si", 0.5, 0.6667, 0.1128], ["Si", 0.5, 0.1667, 0.1128], ["Si", 0.6667, 0.5, 0.1128], ["Si", 0.8333, 0.8333, 0.1128], ["Si", 0.6667, 1.0, 0.1128], ["Si", 0.8333, 0.3333, 0.1128], ["Si", 0.0, 0.6667, 0.1128], ["Si", 0.0, 0.1667, 0.1128], ["C", 0.1667, 0.6667, 0.1269], ["C", 0.3333, 0.0, 0.1269], ["C", 0.1667, 0.1667, 0.1269], ["C", 0.3333, 0.5, 0.1269], ["C", 0.5, 0.8333, 0.1269], ["C", 0.5, 0.3333, 0.1269], ["C", 0.6667, 0.6667, 0.1269], ["C", 0.8333, 0.0, 0.1269], ["C", 0.6667, 0.1667, 0.1269], ["C", 0.8333, 0.5, 0.1269], ["C", 0.0, 0.8333, 0.1269], ["C", 0.0, 0.3333, 0.1269], ["Si", 0.1667, 0.6667, 0.1692], ["Si", 0.3333, 0.0, 0.1692], ["Si", 0.1667, 0.1667, 0.1692], ["Si", 0.3333, 0.5, 0.1692], ["Si", 0.5, 0.8333, 0.1692], ["Si", 0.5, 0.3333, 0.1692], ["Si", 0.6667, 0.6667, 0.1692], ["Si", 0.8333, 0.0, 0.1692], ["Si", 0.6667, 0.1667, 0.1692], ["Si", 0.8333, 0.5, 0.1692], ["Si", 0.0, 0.8333, 0.1692], ["Si", 0.0, 0.3333, 0.1692], ["C", 1.0, 0.5, 0.1832], ["C", 0.1667, 0.8333, 0.1832], ["C", 0.0, 0.0, 0.1832], ["C", 0.1667, 0.3333, 0.1832], ["C", 0.3333, 0.6667, 0.1832], ["C", 0.3333, 0.1667, 0.1832], ["C", 0.5, 0.5, 0.1832], ["C", 0.6667, 0.8333, 0.1832], ["C", 0.5, 1.0, 0.1832], ["C", 0.6667, 0.3333, 0.1832], ["C", 0.8333, 0.6667, 0.1832], ["C", 0.8333, 0.1667, 0.1832], ["Si", 1.0, 0.5, 0.2256], ["Si", 0.1667, 0.8333, 0.2256], ["Si", 0.0, 0.0, 0.2256], ["Si", 0.1667, 0.3333, 0.2256], ["Si", 0.3333, 0.6667, 0.2256], ["Si", 0.3333, 0.1667, 0.2256], ["Si", 0.5, 0.5, 0.2256], ["Si", 0.6667, 0.8333, 0.2256], ["Si", 0.5, 1.0, 0.2256], ["Si", 0.6667, 0.3333, 0.2256], ["Si", 0.8333, 0.6667, 0.2256], ["Si", 0.8333, 0.1667, 0.2256], ["C", 0.1667, 0.6667, 0.2397], ["C", 0.3333, 0.0, 0.2397], ["C", 0.1667, 0.1667, 0.2397], ["C", 0.3333, 0.5, 0.2397], ["C", 0.5, 0.8333, 0.2397], ["C", 0.5, 0.3333, 0.2397], ["C", 0.6667, 0.6667, 0.2397], ["C", 0.8333, 0.0, 0.2397], ["C", 0.6667, 0.1667, 0.2397], ["C", 0.8333, 0.5, 0.2397], ["C", 0.0, 0.8333, 0.2397], ["C", 0.0, 0.3333, 0.2397], ["H", 0.1667, 0.6667, 0.2637], ["H", 0.3333, 0.0, 0.2637], ["H", 0.1667, 0.1667, 0.2637], ["H", 0.3333, 0.5, 0.2637], ["H", 0.5, 0.8333, 0.2637], ["H", 0.5, 0.3333, 0.2637], ["H", 0.6667, 0.6667, 0.2637], ["H", 0.8333, 0.0, 0.2637], ["H", 0.6667, 0.1667, 0.2637], ["H", 0.8333, 0.5, 0.2637], ["H", 0.0, 0.8333, 0.2637], ["H", 0.0, 0.3333, 0.2637], ["O", 0.7829, 0.8938, 0.8528], ["Tm", 0.6395, 0.1782, 0.6817], ["O", 0.0838, 0.5844, 0.8545], ["O", 0.8495, 0.5291, 0.9108], ["Tm", 0.3583, 0.4993, 0.6834], ["O", 0.5394, 0.6, 0.906], ["O", 0.9213, 0.3092, 0.7555], ["O", 0.8532, 0.8702, 0.7388], ["O", 0.9972, 0.8253, 0.7846], ["O", 0.8997, 0.694, 0.846], ["O", 0.8371, 0.0566, 0.7902], ["O", 0.1541, 0.1836, 0.7683], ["O", 0.5763, 0.6205, 0.7042], ["O", 0.2332, 0.3679, 0.9054], ["Tm", 0.2235, 0.0086, 0.7983], ["O", 0.9014, 0.3328, 0.889], ["O", 0.5126, 0.0355, 0.776], ["O", 0.9999, 0.5173, 0.9621], ["Tm", 0.2629, 0.7867, 0.8636], ["O", 0.1692, 0.3173, 0.6519], ["O", 0.4514, 0.7854, 0.8384], ["Tm", 0.9525, 0.1142, 0.7478], ["O", 0.4978, 0.4845, 0.6501], ["O", 0.9924, 0.9989, 0.6492], ["Hf", 0.3814, 0.9087, 0.7453], ["O", 0.0856, 0.0349, 0.8301], ["Tm", 0.7937, 0.4222, 0.7426], ["O", 0.8316, 0.6712, 0.9657], ["O", 0.1721, 0.4843, 0.7049], ["O", 0.678, 0.3553, 0.9613], ["O", 0.8503, 0.786, 0.9127], ["Tm", 0.903, 0.2851, 0.8061], ["O", 0.4981, 0.0121, 0.6492], ["Tm", 0.8081, 0.9527, 0.9361], ["Tm", 0.1502, 0.5228, 0.7503], ["O", 0.1539, 0.4544, 0.7973], ["O", 0.8472, 0.6317, 0.7153], ["Tm", 0.0055, 0.6443, 0.6799], ["O", 0.5124, 0.0095, 0.9636], ["Hf", 0.1599, 0.1225, 0.6793], ["O", 0.3327, 0.6877, 0.9642], ["O", 0.6316, 0.7598, 0.7923], ["O", 0.6484, 0.8093, 0.9644], ["Tm", 0.8287, 0.1088, 0.8712], ["Tm", 0.605, 0.9593, 0.8072], ["O", 0.188, 0.7602, 0.7127], ["Tm", 0.9936, 0.3231, 0.6791], ["Tm", 0.8424, 0.3422, 0.9373], ["O", 0.4068, 0.5002, 0.7604], ["Tm", 0.8613, 0.8854, 0.8094], ["O", 0.0642, 0.923, 0.6991], ["O", 0.2964, 0.2875, 0.7056], ["O", 0.4982, 0.4996, 0.9638], ["O", 0.0141, 0.4987, 0.6491], ["Tm", 0.2031, 0.2764, 0.8133], ["O", 0.341, 0.7265, 0.7646], ["O", 0.6489, 0.473, 0.7699], ["Hf", 0.8434, 0.4911, 0.8657], ["O", 0.9667, 0.1195, 0.6992], ["Tm", 0.1236, 0.422, 0.8748], ["O", 0.3223, 0.1648, 0.9614], ["O", 0.8469, 0.3871, 0.6975], ["Tm", 0.9849, 0.9001, 0.8748], ["Tm", 0.3945, 0.6184, 0.8015], ["O", 0.5042, 0.9742, 0.7087], ["O", 0.7183, 0.1376, 0.8343], ["O", 0.006, 0.6096, 0.7595], ["O", 0.236, 0.9737, 0.7508], ["O", 0.5808, 0.3105, 0.7158], ["Tm", 0.1678, 0.1837, 0.9351], ["O", 0.1803, 0.3493, 0.9633], ["O", 0.84, 0.1635, 0.9613], ["O", 0.6774, 0.8383, 0.6521], ["O", 0.6618, 0.9617, 0.9018], ["O", 0.8367, 0.6653, 0.6532], ["Tm", 0.3592, 0.5418, 0.9349], ["O", 0.811, 0.1727, 0.6512], ["Tm", 0.0011, 0.7288, 0.9345], ["Tm", 0.0192, 0.6554, 0.809], ["O", 0.0284, 0.2606, 0.8423], ["O", 0.8354, 0.4381, 0.8177], ["O", 0.341, 0.6572, 0.6512], ["O", 0.6381, 0.3984, 0.8623], ["O", 0.0028, 0.0055, 0.9628], ["Tm", 0.6542, 0.4881, 0.6821], ["O", 0.9861, 0.0776, 0.9004], ["O", 0.3109, 0.1448, 0.6503], ["O", 0.6512, 0.3315, 0.6497], ["O", 0.4043, 0.4614, 0.8292], ["Tm", 0.8338, 0.8694, 0.6848], ["O", 0.227, 0.8397, 0.8202], ["O", 0.181, 0.8379, 0.9638], ["O", 0.3433, 0.7045, 0.8999], ["Hf", 0.0232, 0.8078, 0.7392], ["Tm", 0.3583, 0.8619, 0.9369], ["Tm", 0.5745, 0.4096, 0.8179], ["O", 0.3898, 0.2321, 0.7993], ["Tm", 0.3957, 0.3006, 0.7492], ["O", 0.1616, 0.8601, 0.8974], ["Tm", 0.6706, 0.5514, 0.9322], ["Tm", 0.6405, 0.6542, 0.7505], ["O", 0.168, 0.8136, 0.65], ["Tm", 0.569, 0.7643, 0.8774], ["Tm", 0.35, 0.8338, 0.675]]}, "definitions": "The barrier for holes is the channel's valence edge less the insulator's, and that for electrons is the insulator's conduction edge less the channel's. By our own rule, the glass's valence edge passes over one filled level for every 20 anions, which in oxides usually puts it 0.2 to 0.7 eV under the highest, and with nitrogen can put it further. Its conduction edge passes over up to as many empty levels that are spread over fewer than ten atoms.", "run_times": ["r²SCAN and HSE06 on the channel's crystal in our DFT code (8 atoms): 8 s on 16 vCPUs (Intel Xeon).", "melt, quench and vibrations of the glass with PET-MAD, 6 runs (102 atoms): 2,178 to 2,396 s each on 4 vCPUs (AMD EPYC).", "r²SCAN relaxation of the glass in our DFT code, 6 runs (102 atoms): 205 to 801 s each on 16 vCPUs (Intel Xeon).", "levels of the glass in our DFT code, once with HSE06 and twice with dielectric-dependent PBE0, 6 runs (102 atoms): 375 to 832 s each on 16 vCPUs (Intel Xeon).", "melt and quench of the insulator on the channel with PET-MAD, 10 runs (272 atoms): 679 to 2,833 s each on 16 vCPUs (AMD EPYC, Intel Xeon).", "r²SCAN relaxation of the stack in our DFT code, 10 runs (368 atoms): 274 to 863 s each on 16 vCPUs (Intel Xeon)."]}